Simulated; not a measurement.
{"formula": "Au4InBi", "space_group": "Cmcm", "property": "band gap", "method": {"name": "HSE06, without phonons or spin–orbit coupling, but for the values that name the coupling", "program": "dft", "known_error": "In our tests HSE06 closed several narrow gaps, of up to 0.3 eV, and an optical one of 0.75 eV. A zero can also be false where the real crystal has a lower symmetry."}, "values": {"band_gap_eV": 0.0, "band_gap_with_spin_orbit_eV": 0.0}, "structure": {"cell": {"a": 3.917, "b": 18.657, "c": 6.934}, "sites": [["Au", "4a", 0, 0, 0], ["Au", "4c", 0, 0.4374, 0.25], ["Au", "8f", 0, 0.157, 0.5464], ["In", "4c", 0, 0.2596, 0.25], ["Bi", "4c", 0, 0.5957, 0.25]], "relaxed_in": "r²SCAN", "starting_structure": "a calculated one from the Alexandria database"}, "ground_state": {"method": "r²SCAN", "program": "dft", "energy_above_hull_meV_per_atom": 62, "band_gap_eV": 0.0, "band_gap_with_spin_orbit_eV": 0.0, "magnetic_order": "none"}, "notes_on_the_results": {"notes": ["When HSE06 is made self-consistent with spin–orbit coupling, there is still no gap."]}, "run_times": {"this_property": ["HSE06 single point with band energies (12 atoms, 80 k-points, bands at 11 k-points): 56 s on 16 vCPUs (Intel Xeon).", "r²SCAN+SOC single point with band energies (12 atoms, 135 k-points, with a search for the band edges over many further k-points): 21 s on 16 vCPUs (AMD EPYC).", "HSE06+SOC single point with band energies (12 atoms, 80 k-points, bands at 3 k-points): 16 min on 16 vCPUs (Intel Xeon).", "Together these used 4.6 vCPU-hours."]}}